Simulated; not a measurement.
{"step": "CH3CH2I* → CH3CHI* + H*", "covered_by": "PhMe*, 2 in the cell, or 1.1 a nm²", "abbreviations": {"PhMe": "toluene, C7H8"}, "face": "Mo(110)", "about": "Part of a network of reactions for the thermal atomic layer deposition of Mo on itself. The slab was cut from the crystal at rev-vdW-DF2's lattice (a = 3.149 Å), and is 6.7 Å thick, with its lowest 50% of atoms held. In rev-vdW-DF2's tests of this slab with Cl, CO and an adatom, a finer k-mesh than the energies' moved an energy of adsorption by up to 0.03 eV (1.5%), a wider cell (where the site was the same) by 0.02 eV (0.8%), and more held layers by 0.02 eV (0.9%), where the percentages are of those energies' mean size. ", "method": "Plane-wave PAW DFT in our DFT code. rev-vdW-DF2 made the structures and vibrations, from starts that learned potentials proposed, and r²SCAN+rVV10, optB88-vdW and RPBE are single points on those structures. optB88-vdW is close kin to rev-vdW-DF2, so their agreement shows little. RPBE has no dispersion, so it binds large fragments too weakly, to the slab and to each other. A star marks what is adsorbed. Energies are electronic, with no zero-point energy unless they say so. PET-MAD ran with D3 dispersion. The slab is Mo100, with its lowest 50 atoms held, in a cell of 1.75 nm² by 25 Å, with a dipole correction. Its k-mesh is 2×2 shifted for structures and 3×3 for energies, which are extrapolated from a Gaussian smearing of 0.2 eV. Each energy had a search for lower electronic states. rev-vdW-DF2's also tested for a magnet, and the other methods have spin only where it found one. In a bond or a structure the slab's atoms are marked (s) and the layer's (l), and z is from the slab's highest atom under the layer alone. Atoms count as bonded within 1.22 times the sum of their covalent radii plus 0.1 Å, and hollows of different stacking aren't told apart. Wavenumbers are with the slab held still, so by the reduced mass the stretch of a bond to one of its atoms is too low, by up to about half where that atom is much the lighter. The layer is held still too, so the stretch of a heavy atom's bond to one of its light atoms can be several times too low. The layer's copies are spectators, and whatever the equation names is added to them. Every structure has that same count, which stay whole on the slab but are arranged anew, and its energy is taken against the layer alone, as its own search arranged it, which needn't be the lowest way. What is added can squeeze the spectators into the rest of a small cell, which can cost more than on a wide face at this coverage. Only a metal atom that is added, bare or in a complex, may bond to spectators, and not if one of its ligands is their like. Any other bond to one counts as another species, and so as another step. Whether such a layer would form, or last at a process's temperature, isn't tested here. Each reactant and product is at its lowest found, in a cell of its own with the whole layer.", "the_layer_alone_in_rev-vdW-DF2": {"copies_by_their_bonds": {"C to 1 Mo (×3); C to 2 Mo (×2); C to 3 Mo": 2}}, "search": "The learned potential PET-MAD began 36 scans and 80 guesses with the bonds half made, and refined the lowest. DFT tried 2 of its lowest paths, and a lower one may exist. Moves between sites, of the spectators too, are taken to be faster than the step.", "known_errors": ["Against 15 barriers of small molecules on Ru, Rh, Ir and NiAl, derived from measurements (three are those of functionals that match molecular beams, one of them RPBE), the mean absolute error was 0.41 eV (46% of the mean size) in rev-vdW-DF2, 0.50 (55%) in r²SCAN+rVV10, 0.35 (39%) in optB88-vdW and 0.16 (18%) in RPBE. On average rev-vdW-DF2 put the 7 from the gas 0.56 eV (77%) too low, the 5 splittings on the surface 0.29 eV (31%) too low and the 3 recombinations 0.28 eV (22%) too high. In rev-vdW-DF2, 29 differences between them of over 0.2 eV (0.87 on average) were 58% off, and 86% had the right sign. So rev-vdW-DF2 missed our pass mark (0.2 eV and 25%, with differences under 50% off and 85% right in sign). RPBE met it. Trends between faces are barely tested. No measured case had a halogen, a precursor or a large ligand, or was on Mo or a silicide.", "That check is of clean faces. Among spectators only two values were checked, water's binding among O on Ru and CO's barrier to burning among O on Rh (with 0.44 of a layer, against the measured 0.5), and the mean absolute error was 0.18 eV (20% of the mean size) in rev-vdW-DF2, 0.33 (37%) in r²SCAN+rVV10, 0.18 (21%) in optB88-vdW and 0.27 (30%) in RPBE. These are too few for a pass.", "A lower arrangement may exist. A fragment that is no step's reactant has seldom had such a start.", "Of 161 random states and tops on covered faces, a search twice as long from another seed found one lower by over 0.1 eV for 29 (18%), by 1.12 eV at most, and only a higher one for 25. It found one for 1 of the 2 that had none.", "In 14 random cases with no spin in the narrower cells, VASP's r²SCAN+rVV10 gave the saddles' heights over their two ends within 0.008 eV of this program's on average (1.0% of their mean size), and 0.04 eV at worst."], "outcome": "On the lowest proposed path DFT couldn't converge this step's saddle, so the barrier is only an estimate, which may be too high or too low. The top is no stationary point: DFT relaxed it with its reacting coordinates held where PET-MAD's path was highest, and with springs on any other bond within the adsorbate that was about to part. Its distances from the slab were held too, as a first relaxation slid away from that point or was otherwise unsound. ", "in_rev-vdW-DF2": {"apart": {"CH3CH2I*": "I to 2 Mo", "H*": "H to 3 Mo"}, "at_the_top": {"bonds_to_the_slab_Å": {"C1–Mo(s)": [2.62], "H3–Mo(s)": [2.09], "I8–Mo(s)": [2.76, 2.82, 2.92]}, "own_bonds_Å": {"C1–H2": 1.13, "C1–H3": 1.18, "C1–H4": 1.1, "C1–C5": 1.46, "C5–H6": 1.09, "C5–H7": 1.11, "C5–I8": 2.51}, "bader_charge_e": -0.46, "bader_charges_e": {"C1": -0.1, "H2": 0.0, "H3": -0.04, "H4": 0.03, "C5": -0.15, "H6": 0.02, "H7": 0.03, "I8": -0.25}, "work_function_eV": {"the_layer_alone": 3.99, "with_it": 3.67}, "to_the_nearest_spectators_Å": ["H3–H(l) 2.35", "H2–H(l) 3.41"], "structure_Å": "C1 0.00 0.00 2.53; H2 -0.48 -0.89 2.02; H3 -0.05 0.90 1.77; H4 -0.69 0.34 3.32; C5 1.36 -0.28 2.97; H6 1.60 -0.15 4.03; H7 1.89 -1.13 2.49; I8 2.81 1.61 2.16; Mo(s) -0.25 -0.06 -0.08; Mo(s) 2.53 -0.05 -0.11; Mo(s) 1.54 2.60 -0.09; Mo(s) 4.34 2.54 -0.15; H(l) -1.25 2.88 2.15; H(l) -2.99 -3.16 2.42"}}, "notes": ["CH3CHI* has no energy on this layer, as no state was found in which both stay whole, with no bond between them that would count as another species.", "Some of the clean face's values are from a cell of another width.", "The clean face's top is no saddle.", "Past the top further bonds part, to give CH3CH* + H* + I*, so the path doesn't end at the equation's products."], "doubts": ["The barrier to getting through the layer from the gas has no estimate here, and may be what limits this step."], "run_times": ["a search for a fragment's layers with the learned potential PET-MAD (175 atoms): 1,630 s on 16 vCPUs (AMD EPYC).", "anneals by molecular dynamics, and relaxations with a learned potential, and not DFT (130 atoms): 56 s on one shared H100.", "relaxations with a learned potential, and not DFT (130 atoms): 2 s on one shared H100.", "rev-vdW-DF2 relaxation of a slab in our DFT code, 4 runs (130 atoms): 280 to 447 s each on 16 vCPUs (AMD EPYC).", "rev-vdW-DF2 single point on a slab in our DFT code, with a search for lower electronic states, 3 runs (130 to 138 atoms): 67 to 724 s each on 16 vCPUs (AMD EPYC).", "a search for a fragment's poses with the learned potential PET-MAD (108 atoms): 541 s on 16 vCPUs (AMD EPYC).", "a search for a step's saddles with the learned potential PET-MAD, 2 runs (108 to 138 atoms): 2,550 to 5,015 s each on 16 vCPUs (Intel Xeon).", "a search for a fragment's poses among spectators with the learned potential PET-MAD (138 atoms): 365 s on 16 vCPUs (AMD EPYC).", "rev-vdW-DF2 search for a saddle and its ends in our DFT code, with the learned potential PET-MAD choosing the steps (138 atoms): 32,302 s on 16 vCPUs (Intel Xeon).", "r²SCAN+rVV10 single point on a slab in our DFT code, with a search for lower electronic states, 2 runs (130 to 138 atoms): 367 to 460 s each on 16 vCPUs (AMD EPYC, Intel Xeon).", "optB88-vdW single point on a slab in our DFT code, with a search for lower electronic states, 2 runs (130 to 138 atoms): 108 to 192 s each on 16 vCPUs (AMD EPYC, Intel Xeon).", "RPBE single point on a slab in our DFT code, with a search for lower electronic states, 2 runs (130 to 138 atoms): 120 to 146 s each on 16 vCPUs (Intel Xeon).", "rev-vdW-DF2 relaxation of a held top in our DFT code, with the learned potential PET-MAD choosing the steps (138 atoms): 1,282 s on 16 vCPUs (Intel Xeon).", "rev-vdW-DF2 force constants of an adsorbate by finite differences in our DFT code, 2 runs (138 atoms): 1,303 to 1,495 s each on 16 vCPUs (Intel Xeon)."]}